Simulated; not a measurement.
{"formula": "TlFe2Cl8", "space_group": "C2/m", "property": "altermagnetism and spin splitting", "method": {"name": "r²SCAN+U+rVV10 (U = 2.5 eV on Fe)", "program": "dft", "known_error": "Its classing of a given order agreed with a second analysis for all 137 antiferromagnets in our tests, so it is as sure as the calculated order and structure."}, "notes": ["In the calculated order, spins are opposed in all of the Fe–Fe pairs at 4.58 Å and in none at 5.10 Å. The real crystal's pattern can be another.", "The values leave out spin–orbit coupling.", "The remaining notes are on the crystal's structure and ground state.", "In our tests on five chlorides and bromides, the gap in r²SCAN with a U was up to 1.5 eV too narrow.", "r²SCAN+U+rVV10 can choose the wrong magnetic order, or give one to a crystal that really has none."], "structure": {"cell": {"a": 12.76, "b": 7.397, "c": 6.576, "beta": 101.14}, "sites": [["Tl", "2a", 0, 0, 0], ["Fe", "4i", 0.1985, 0, 0.6612], ["Cl", "4i", 0.1781, 0, 0.3167], ["Cl", "4i", 0.369, 0, 0.7732], ["Cl", "8j", 0.1108, 0.2295, 0.7713]], "relaxed_in": "r²SCAN+U+rVV10 (U = 2.5 eV on Fe)", "starting_structure": "a calculated one from the Alexandria database"}, "values": {"is_altermagnet": false, "largest_spin_moment_within_a_sphere_μB": 3.82}, "ground_state": {"method": "r²SCAN+U+rVV10", "program": "dft", "energy_above_hull_meV_per_atom": 87, "magnetic_order": "antiferromagnetic"}, "notes_on_the_results": {"notes": ["It isn't an altermagnet, since a translation takes one spin's atoms to the other's, which makes the two spins' bands the same at every k-point. None of the orders that were searched is one."]}}